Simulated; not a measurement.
{"material": "amorphous Sn₄₅Zn₂₁Ga₂₀Zr₁₄ oxide", "nominal_atomic_percent": {"Ga": 7.43, "O": 62.83, "Sn": 16.73, "Zn": 7.81, "Zr": 5.2}, "how_its_cells_were_made": "The learned potential PET-MAD-S 1.6 cooled 6 melts of about 102 atoms (starting temperature 2900 to 3600 K) at 64 to 78 K/ps, with its pressure corrected to DFT's, to 45% of their starting temperature, and then to 300 K in a few ps. VASP, in r²SCAN+rVV10 without spin, then relaxed each glass's atoms and volume at 0 K. Springs kept the hot anions from pairing. So fast a quench leaves more disorder than a real glass has, and the composition may really crystallise or unmix.", "cell": "Number 3 of 6. One cell's values scatter about the glass's.", "atoms_in_the_cell": {"Ga": 6, "O": 63, "Sn": 17, "Zn": 8, "Zr": 6}, "structure": {"method": "A learned potential's quench, last relaxed in r²SCAN+rVV10 by our DFT code.", "cubic_cell_side_angstrom": 10.688, "positions_angstrom": {"Ga": [[7.27, 0.41, 5.85], [7.95, 6.03, 7.41], [0.2, 5.63, 0.08], [1.96, 10.08, 8.51], [7.24, 10.46, 1.07], [9.6, 0.69, 3.95]], "O": [[4.87, 5.75, 10.07], [3.56, 3.33, 2.35], [6.07, 5.16, 7.47], [1.78, 1.85, 4.23], [0.83, 3.79, 5.94], [3.61, 8.3, 6.22], [10.42, 2.39, 8.19], [5.14, 3.33, 0.01], [10.21, 3.85, 10.37], [6.22, 0.37, 7.53], [5.44, 5.5, 2.36], [2.03, 6.53, 0.8], [6.97, 6.79, 0.92], [1.8, 0.99, 7.47], [5.21, 2.74, 8.08], [0.49, 5.89, 8.91], [8.01, 10.51, 4.16], [9.49, 8.66, 9.2], [2.46, 3.4, 8.05], [5.56, 8.39, 8.03], [8.42, 9.78, 6.62], [5.98, 9.68, 5.27], [1.46, 8.03, 3.36], [0.55, 0.29, 9.51], [7.02, 7.3, 3.53], [5.91, 0.76, 0.04], [9.95, 1.3, 5.72], [2.92, 1.48, 10.43], [8.77, 9.28, 1.25], [3.15, 10.56, 2.18], [6.97, 7.12, 6.2], [1.3, 6.69, 6.07], [9.81, 6.81, 0.96], [4.03, 8.24, 3.29], [8.58, 1.2, 1.12], [9.55, 8.01, 4.21], [7.9, 6.08, 9.32], [8.45, 0.63, 8.89], [0.52, 1.81, 1.01], [4.17, 3.32, 5.52], [4.17, 8.17, 0.58], [6.05, 9.59, 2.22], [2.35, 4.1, 10.47], [9.45, 2.52, 3.52], [3.43, 5.88, 7.99], [7.93, 4.28, 1.66], [3.86, 0.49, 5.49], [4.38, 6.09, 5.17], [1.94, 8.26, 8.99], [5.31, 1.41, 2.86], [0.31, 4.57, 1.94], [9.46, 6.97, 6.9], [10.66, 10.55, 2.77], [7.45, 2.21, 5.89], [7.49, 3.37, 9.61], [3.79, 10.26, 8.7], [6.37, 4.24, 4.47], [0.88, 9.12, 0.86], [8.56, 4.27, 6.96], [9.17, 5.09, 4.4], [0.51, 9.53, 7.2], [2.66, 5.48, 3.52], [6.93, 9.17, 10.19]], "Sn": [[9.62, 3.06, 1.54], [0.21, 7.71, 8.04], [4.42, 4.49, 3.86], [2.71, 7.22, 4.72], [4.61, 9.94, 6.9], [7.52, 5.38, 3.29], [2.25, 4.71, 1.72], [2.52, 8.55, 1.74], [5.58, 7.61, 2.09], [8.4, 7.72, 10.58], [4.98, 6.81, 6.94], [10.1, 0.49, 7.6], [4.0, 4.16, 9.11], [7.83, 8.53, 5.0], [6.04, 3.5, 6.36], [9.63, 3.36, 5.44], [6.67, 1.64, 9.09]], "Zn": [[10.28, 8.27, 2.46], [10.29, 6.52, 5.15], [7.62, 9.45, 8.36], [5.0, 9.21, 9.82], [3.1, 6.91, 9.78], [1.56, 5.08, 7.31], [1.57, 0.99, 2.61], [9.18, 3.74, 8.73]], "Zr": [[4.34, 1.8, 1.05], [4.68, 10.49, 3.66], [10.27, 10.61, 0.61], [1.31, 2.38, 9.56], [2.38, 2.21, 5.98], [6.6, 4.91, 0.0]]}}, "density": {"method": "The volume that VASP's r²SCAN+rVV10 gave after the learned potential's quench.", "known_error": "It was 4% from the measured density (root mean square) in 45 oxide glasses and dense films.", "g_per_cm3": 6.14}, "thermal_conductivity": {"method": "Calculated by the harmonic theory of Allen and Feldman, in r²SCAN+rVV10 without spin, by our plane-wave PAW DFT code. That relaxed the cell's atoms again at its volume, to 0.003 eV/Å, and found its force constants by perturbation theory, at 500 eV and Γ. They were interpolated to 4×4×4 wavevectors, with the long-ranged forces of the Born charges. A mode's diffusivity sums its couplings to the others by the heat flux, and we gave that sum's delta function a Gaussian's standard deviation of 1.1 meV, which is four spacings of the lower half of the modes. The modes have Bose–Einstein statistics, and the structure is frozen at every temperature. Anharmonicity, the long free paths of sound waves, any electrons' heat and a film's interfaces are left out.", "known_error": "It usually reads low, and it failed its check on films. For about 55 bulk oxide glasses at room temperature, it gave a median 0.8 of the measured value, and 0.65 to 1.1 for eight in ten. About a quarter of those were measured as diffusivities, which we multiplied by our own heat capacities. For 19 oxide and nitride films the median was 0.8 too, but that range was 0.5 to 1.6, and it predicted the changes between one laboratory's films no better than assuming none. In–Zn and In–Ga–Zn oxides read 0.45 to 0.75, and no oxide of Hf or Zr could be checked. Other temperatures are nearly unchecked, and the cold values can be much lower still, as Si₃N₄'s was at 100 K.", "at_300_k_w_per_m_k": 0.892, "along_x_y_and_z_at_300_k_w_per_m_k": [0.893, 0.902, 0.881], "by_temperature_w_per_m_k": {"100 K": 0.474, "150 K": 0.641, "200 K": 0.756, "250 K": 0.836, "300 K": 0.892, "400 K": 0.96, "500 K": 0.997, "600 K": 1.02}}, "dielectric_response": {"method": "Perturbation theory in r²SCAN+rVV10 by our DFT code, on a shifted 2×2×2 mesh, with the ions' part from the harmonic modes at Γ. One soft mode can dominate that part in a cell.", "known_error": "These weren't themselves checked against measurements. In 356 oxide cells both constants were a median 2% above those of a method in VASP, whose static constant erred by about 25% against measured oxides. That one was 1.6 to 1.8 times too high for five of nine films with much La or Zr, and only 0.4 to 0.6 of the four highest measured constants, those of Nb₂O₅, SrTa₂O₆, LaLuO₃ and a bismuth borate.", "electronic_dielectric_constant": 4.28, "static_dielectric_constant": 19.8, "mean_born_charges_e": {"Ga": 3.08, "O": -2.17, "Sn": 4.12, "Zn": 2.24, "Zr": 5.03}}, "run_times": ["r²SCAN+rVV10 relaxation, perturbation theory with a field and Allen–Feldman sums in our DFT code (100 atoms): 624 s on 16 vCPUs (AMD EPYC)."]}